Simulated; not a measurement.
{"formula": "RbU(BO3)2", "space_group": "R-3", "property": "orbital make-up of the electronic states", "method": {"name": "r²SCAN+U (U = 1 eV on uranium), with Löwdin's projections of the states", "program": "dft", "known_error": "We haven't tested it with a U on an f shell, and without a U another choice of orbitals often changes a share by 10 to 60% of itself, and typically moves a centre by 0.1 eV, or by 0.3 for an early metal's d and 0.7 for a metal's p."}, "notes": ["The DFT code projects the states on free atoms' orbitals, made orthogonal by Löwdin's method, and our own script averages over energy, so counts and shares are approximate.", "A shell's centre is the mean energy of the middle 80% of its filled states, over all its element's atoms, and its marks are the means around their 10% and 90% points. Its count includes its share of the bonds, so a formally empty shell has one too.", "What a shell has below the lowest energy that is counted, as in the 2s bands of N, O and F, is left out, so its count can be short.", "Energies are from the valence-band top, and states are counted down to −12 eV, or −17 for Rb 4p. A shell may have gaps between its marks, so its centre is a mean and needn't be a level. Weight in a distant band can pull a mark far out, and the centre too.", "The U lowers the filled states of the shell that it acts on and raises the empty ones, so these figures depend on its size.", "In reality the 5f states of U are much changed by spin–orbit coupling and by correlation, which are left out, so their figures are only a rough guide.", "The shares of the highest filled and the lowest empty state are means over any states that are degenerate with them. Those within 0.3 eV can differ, since a flatter band nearby can outweigh that state.", "The rest of the states lies in shells that aren't named, such as most elements' outer s, or in no orbital, as between the atoms. Most metals' empty p shells aren't projected on, so their neighbours' counts and shares take in part of that weight.", "The d shell of U is wide enough to take in part of the neighbours' states, so its weight in the filled states can be too high.", "These states are calculated without spin–orbit coupling, which would split Rb 4p.", "The remaining notes are on the crystal's structure and ground state.", "The ground state's moments on uranium are the spins alone, without the orbital moments that spin–orbit coupling brings. The real moments on uranium, and their order, may be quite different, or they may vanish.", "In our tests on UO₂, CeO₂ and CeF₃, the gap in r²SCAN+U was about 1 to 3 eV too narrow (against the measured gaps in Chen and Kaltsoyannis, J. Phys. Chem. C 126, 11426, 2022; Lukens et al., Chemical Science, 2023; and Itoh et al., Journal of Luminescence, 2009).", "With spin–orbit coupling a gap in r²SCAN+U is usually too narrow, so it needn't be nearer the real one than the gap without.", "r²SCAN+U can choose the wrong magnetic order, or give one to a crystal that really has none."], "caution": "The crystal's structure or ground state is in some doubt; see the notes after the results.", "values": {"filled_shells": {"Rb 4p": {"electrons_per_atom": 6.0, "centre_eV": -9.07, "lower_mark_eV": -9.1, "upper_mark_eV": -9.0}, "U 6d": {"electrons_per_atom": 1.6, "centre_eV": -4.23, "lower_mark_eV": -6.9, "upper_mark_eV": -2.2}, "U 5f": {"electrons_per_atom": 2.5, "centre_eV": -1.52, "lower_mark_eV": -4.7, "upper_mark_eV": 0.0}, "B 2p": {"electrons_per_atom": 1.0, "centre_eV": -4.72, "lower_mark_eV": -6.1, "upper_mark_eV": -3.6}, "O 2p": {"electrons_per_atom": 4.8, "centre_eV": -3.14, "lower_mark_eV": -6.1, "upper_mark_eV": -1.2}}, "shares_within_0.3_eV_of_the_valence_band_top_percent": {"U 5f": 99}, "shares_within_0.3_eV_of_the_conduction_band_bottom_percent": {"U 5f": 87, "O 2p": 6, "B 2p": 3, "the rest": 3}, "shares_of_the_highest_filled_state_percent": {"U 5f": 99}, "shares_of_the_lowest_empty_state_percent": {"U 5f": 80, "B 2p": 11, "O 2p": 5, "the rest": 4}}, "structure": {"cell": {"a": 5.349, "c": 18.005}, "sites": [["Rb", "3a", 0, 0, 0], ["U", "3b", 0, 0, 0.5], ["B", "6c", 0, 0, 0.235], ["O", "18f", 0.0416, 0.4752, 0.9024]], "relaxed_in": "r²SCAN+U (U = 1 eV on uranium)", "starting_structure": "a calculated one from the Alexandria database"}, "ground_state": {"method": "r²SCAN+U", "program": "dft", "energy_above_hull_meV_per_atom": 12, "magnetic_order": "antiferromagnetic", "kind_of_order_is_decided_in_this_method": false}, "notes_on_the_results": {"notes": ["The highest energy at which Rb 4p holds most of the states is −9.01 eV, and the next band begins 1.65 eV above that.", "The remaining notes are on the crystal's structure and ground state.", "The magnetic order is undecided, since the lowest states are too close to rank with confidence.", "The gap depends on the order: in r²SCAN+U and on the same k-points, another state, with a net moment of 1.0 μB per formula unit, has a gap that is 0.20 eV narrower.", "The electrons with a U may settle in several states, and this is the lowest that a search found in this cell."]}, "run_times": {"this_property": ["r²SCAN+U single point with density of states (20 atoms, 60 k-points, 756-point k-mesh for the density of states, spin-polarised): 2.0 min on 16 vCPUs (Intel Xeon)."]}}